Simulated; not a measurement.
{"formula": "AgNbO(SeO3)2", "space_group": "Cmcm", "property": "dielectric response", "method": {"name": "r²SCAN perturbation theory for the field, and r²SCAN+rVV10 finite displacements for the vibrations, at 0 K", "program": "dft", "known_error": "In our tests against measurements, in r²SCAN, electronic permittivities under 5, in transition metals' compounds, were typically 10% off (4 crystals)."}, "notes": ["The indices and the reflectance, at normal incidence, hold well below the gap and above the vibrations, and the polarisability is by Clausius and Mossotti's relation. A single permittivity is a mean over directions, and the single index and the reflectance follow from the mean electronic permittivity. The principal indices are listed lowest first, and the birefringence is their spread.", "Tensors have x along a and y in the plane of a and b, and a Born tensor is that of the atom at its site's listed position, with a row for each direction of the field. An element's sites are numbered in the structure's order.", "The listed frequencies are harmonic, at Γ and transverse, with each degenerate set given once, and a negative one is imaginary. Stability away from Γ wasn't calculated.", "The remaining notes are on the crystal's structure and ground state.", "r²SCAN+rVV10 puts Cu's and Ag's filled d levels too high, so such a compound's gap is typically 0.8 to 1.5 eV too narrow, and can close."], "values": {"static_permittivity": null, "electronic_permittivity": 4.7, "ionic_permittivity": null, "refractive_index": 2.17, "principal_refractive_indices": [2.001, 2.168, 2.323], "birefringence": 0.322, "reflectance_below_the_gap": 0.136, "electronic_polarisability_Å3_per_formula_unit": 19.9, "static_permittivity_tensor": null, "electronic_permittivity_tensor": [[4.0, 0, 0], [0, 4.7, 0], [0, 0, 5.39]], "born_charges_e": [{"site": "Ag", "mean": 1.27, "tensor": [[1.23, 0, 0], [0, 1.19, 0.73], [0, 0.27, 1.4]]}, {"site": "Nb", "mean": 8.06, "tensor": [[6.38, 0, 0], [0, 6.88, -0.8], [0, -1.03, 10.93]]}, {"site": "Se", "mean": 3.59, "tensor": [[2.66, -0.38, 0], [-0.37, 4.08, 0], [0, 0, 4.04]]}, {"site": "O1", "mean": -3.35, "tensor": [[-1.13, 0, 0], [0, -1.35, 0], [0, 0, -7.56]]}, {"site": "O2", "mean": -1.58, "tensor": [[-1.18, 0.24, 0], [-0.8, -2.53, 0], [0, 0, -1.03]]}, {"site": "O3", "mean": -2.5, "tensor": [[-2.36, 1.17, -0.49], [1.66, -2.46, 0.97], [-1.5, 1.34, -2.7]]}], "infrared_active_frequencies_cm-1": [-113, 37, 50, 62, 82, 88, 128, 133, 143, 172, 185, 201, 204, 217, 306, 317, 321, 357, 376, 388, 400, 425, 433, 478, 552, 674, 691, 825, 847], "permittivity_that_each_adds": null, "other_optical_frequencies_cm-1": [46, 60, 73, 80, 118, 130, 152, 174, 176, 177, 211, 213, 228, 251, 267, 275, 302, 355, 355, 367, 386, 393, 414, 422, 426, 472, 551, 599, 634, 668, 790, 856, 864, 915], "highest_polar_longitudinal_frequency_cm-1": 880}, "structure": {"cell": {"a": 10.691, "b": 7.748, "c": 7.288}, "sites": [["Ag", "4a", 0, 0, 0], ["Nb", "4b", 0, 0.5, 0], ["Se", "8g", 0.2127, 0.2351, 0.25], ["O", "4c", 0, 0.5829, 0.25], ["O", "8g", 0.1462, 0.0406, 0.25], ["O", "16h", 0.1318, 0.3287, 0.0665]], "relaxed_in": "r²SCAN+rVV10", "starting_structure": "a measured one from the Crystallography Open Database"}, "ground_state": {"method": "r²SCAN+rVV10", "program": "dft", "energy_above_hull_meV_per_atom": 0, "magnetic_order": "none"}, "notes_on_the_results": {"notes": ["Light that passes straight through the layers has indices of 2.168 and 2.323, which differ by 0.155.", "The static permittivity is too unsure to count as a result. A vibration at Γ is imaginary, at 113i cm⁻¹, so in r²SCAN+rVV10 the crystal would distort, unless zero-point motion or heat holds it. The ions' response holds only at a minimum. Moving the atoms along the vibration at 113i cm⁻¹ would lower the space group to Cmc2_1. From the electrons and the real vibrations alone, the static permittivity would be 11.9 along a, 17.0 along b and 49.1 along c, with a mean of 26.0.", "The lowest optical vibration's kinetic energy is 76% Nb and 15% O, and the highest one's 97% O.", "By site, the lowest vibration's kinetic energy is 76% Nb and 11% O3.", "The structure's symmetry forbids piezoelectricity."]}, "run_times": {"this_property": ["r²SCAN+rVV10 finite-difference Γ-point phonons with their ground state (22 atoms, 48 k-points): 2.2 min on 16 vCPUs (AMD EPYC).", "r²SCAN DFPT permittivity and Born charges with their ground state (22 atoms, 48 k-points, further k-points of its own for the field's response): 42 s on 16 vCPUs (AMD EPYC).", "Together these used 47 vCPU-minutes."]}}